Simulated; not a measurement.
{"material": "PdTe on α-Ga₂O₃(0001)", "family": "contacts to zinc oxide and gallium oxide", "design": {"semiconductor": "alpha-Ga2O3", "face": "(0001)", "contact": "PdTe"}, "name": "PdTe on α-Ga₂O₃(0001)", "semiconductor": "alpha-Ga2O3", "semiconductor_face": "(0001)", "contact": "PdTe", "contact_structure": "relaxed from COD 1538227", "contact_space_group": "P6_3/mmc", "spin": "none, so any magnetic order is left out", "terminating_element": null, "segregated_element": null, "method": "Periodic cells of alternating semiconductor and contact, each with two interfaces and its own orientation of the contact, which takes the strain. The learned potential PET-MAD chose each cell's endings and arrangement. Our DFT code then relaxed all but the semiconductor's middle in r²SCAN (PAW, 480 eV). A barrier joins r²SCAN's Fermi level to the bulk's HSE06 band edges through the electrostatic potential in that middle, with spin–orbit coupling in the valence edge. It and the interface energy are means of the cell's two interfaces. The interface energy is against the bulk semiconductor and the strained contact, whose strain energy is the learned potential's, at the chemical potentials given, which are in the middle of any range that is left free, and against the pure element for any added atoms. That with no reservoir has each cell at the potentials that favour it least, of those that the two crystals allow. A relaxation has settled once its forces are under 0.12 eV/Å and the next step promises under 0.03 eV, or once they are under 0.35 eV/Å and two steps have gained under 0.03 eV.", "check_against_measurements": {"summary": "This method failed its comparison with measurements on such contacts. Against published electron barriers of 28 contacts on ZnO and β-Ga₂O₃, it was 0.57 eV off (root mean square), and 0.28 eV too low on average. The difference between two contacts was 0.75 eV off, which is worse than the 0.25 eV of predicting none, as it makes barriers vary with the metal far more than measured ones do. Compounds and interface energies are unchecked. That comparison came before the search was made to favour stoichiometric faces, and a rerun of most of its cases was still worse than predicting none. The calculated gaps of ZnO and β-Ga₂O₃ are only 2.50 and 4.19 eV, against a measured 3.35 (as quoted in Allen's thesis, University of Canterbury, 2008) and 4.88 (as quoted by Mock et al., Physical Review B 96, 245205, 2017), so hole barriers are probably too low. So these values are this method's, and aren't known to be a real contact's.", "properties": {}}, "notes": ["with one cell, the barrier is that of the arrangement found, and another search could give a different one", "every interface is clean and at 0 K; the search lets the outer 3 to 4 Å of each crystal mix, which for a reactive metal can take up most or all of the contact, as that may be only 11 Å thick", "the search is short and can miss the lowest arrangement, and the barriers have no image lowering or band bending", "the k-mesh is shifted to leave out the zone's centre, so states at a band's very edge aren't sampled; a negative barrier means that the Fermi level lies in the band, and its size is rough", "VASP supplied the band edges' small steps from the k-mesh to the true extrema, and the spin–orbit shift", "in choosing the cells, any more or less O than a stoichiometric face has was priced at whichever end of the semiconductor's range of chemical potentials favours it least"], "electron_barrier_eV": 2.6, "hole_barrier_eV": 2.02, "hse06_band_gap_eV": 4.62, "interface_energy_J_per_m2": 1.41, "interface_energy_with_no_reservoir_J_per_m2": 1.59, "values_are": "means over the cells", "cells_without_a_result": 0, "barrier_standard_error_eV": 0.27, "barrier_standard_error_is": "from the 0.27 eV by which such a contact's cells usually scatter", "chemical_potentials_against_the_elements_eV": {"Ga": -2.59, "O": -1.72, "Pd": -0.36, "Te": -0.36}, "cells": [{"contact_face": "(0001)", "contact_strains_percent": [3.2, 3.2], "area_angstrom2": 64.5, "formula": "Ga54O81Pd20Te24", "electron_barrier_eV": 2.6, "hole_barrier_eV": 2.02, "interface_energy_J_per_m2": 1.41, "k_mesh": [4, 4, 1], "largest_force_eV_per_angstrom": 0.048, "relaxation_settled": true, "thickest_mixed_layer_angstrom": 0.0, "contact_atoms": 44, "contact_atoms_over_3.6_angstrom_from_the_semiconductors": 36, "structure_from_the_learned_potential": {"lattice_angstrom": [[0.0, 8.633, 0.0], [-7.476, -4.317, 0.0], [0.922, 0.134, 37.624]], "species": ["Te", "Te", "Te", "Te", "Pd", "Pd", "Pd", "Pd", "Te", "Te", "Te", "Te", "Ga", "Ga", "Ga", "O", "O", "O", "O", "O", "O", "O", "O", "O", "Ga", "Ga", "Ga", "Ga", "Ga", "Ga", "O", "O", "O", "O", "O", "O", "O", "O", "O", "Ga", "Ga", "Ga", "Ga", "Ga", "Ga", "O", "O", "O", "O", "O", "O", "O", "O", "O", "Ga", "Ga", "Ga", "Ga", "Ga", "Ga", "O", "O", "O", "O", "O", "O", "O", "O", "O", "Ga", "Ga", "Ga", "Ga", "Ga", "Ga", "O", "O", "O", "O", "O", "O", "O", "O", "O", "Ga", "Ga", "Ga", "Ga", "Ga", "Ga", "O", "O", "O", "O", "O", "O", "O", "O", "O", "Ga", "Ga", "Ga", "Ga", "Ga", "Ga", "O", "O", "O", "O", "O", "O", "O", "O", "O", "Ga", "Ga", "Ga", "Ga", "Ga", "Ga", "O", "O", "O", "O", "O", "O", "O", "O", "O", "Ga", "Ga", "Ga", "Ga", "Ga", "Ga", "O", "O", "O", "O", "O", "O", "O", "O", "O", "Ga", "Ga", "Ga", "Te", "Te", "Te", "Te", "Pd", "Pd", "Pd", "Pd", "Te", "Te", "Te", "Te", "Pd", "Pd", "Pd", "Pd", "Te", "Te", "Te", "Te", "Pd", "Pd", "Pd", "Pd", "Te", "Te", "Te", "Te", "Pd", "Pd", "Pd", "Pd"], "cartesian_positions_angstrom": [[-4.382, 1.677, -14.565], [-0.614, 8.107, -14.582], [-0.624, 3.799, -14.623], [-4.364, 5.946, -14.585], [-5.614, -0.456, -13.193], [-1.852, 5.929, -13.252], [-5.631, 3.829, -13.159], [-1.901, 1.68, -13.194], [-6.87, 1.669, -12.024], [-3.136, 3.821, -12.037], [-3.041, -0.606, -12.032], [0.519, 1.848, -11.99], [-4.986, 2.896, -9.057], [-7.457, -1.487, -9.374], [-2.517, -1.409, -9.361], [-5.916, 1.381, -8.996], [-0.807, 4.4, -9.036], [-0.754, 7.121, -9.003], [-5.837, 4.452, -9.005], [-3.413, 5.703, -8.996], [-5.705, -1.499, -8.954], [-3.212, 2.818, -8.99], [-0.953, 1.373, -8.952], [-3.328, 0.136, -8.905], [-4.996, -0.006, -8.06], [-2.462, 4.326, -8.112], [-0.024, 8.62, -8.087], [-7.491, 1.424, -7.767], [-4.983, 5.766, -7.736], [-2.484, 1.44, -7.709], [-6.528, 0.021, -6.731], [-1.71, 5.634, -6.75], [-6.701, 2.962, -6.772], [-4.233, -1.336, -6.71], [-4.036, 4.321, -6.767], [-6.702, -3.006, -6.728], [-1.736, 2.984, -6.731], [-4.208, 1.345, -6.726], [-1.532, 0.013, -6.708], [0.005, 2.873, -5.895], [-2.495, -1.445, -5.891], [-4.986, 2.888, -5.867], [-4.986, 0.002, -5.3], [-7.487, -4.312, -5.314], [-2.481, 4.308, -5.32], [-3.261, -0.132, -4.464], [-0.748, 1.563, -4.465], [-3.469, 2.894, -4.469], [-5.758, 4.179, -4.474], [-3.234, 5.87, -4.478], [-5.966, -1.428, -4.468], [-0.752, 4.19, -4.478], [-5.742, 1.571, -4.475], [-0.976, 7.186, -4.485], [-2.492, 1.439, -3.657], [-4.984, -2.878, -3.657], [0.0, 5.755, -3.657], [0.0, 2.878, -3.064], [-2.492, -1.439, -3.064], [-4.984, 2.878, -3.064], [-6.72, 0.128, -2.24], [-1.736, 2.75, -2.24], [-6.498, -2.878, -2.24], [-1.736, 0.128, -2.24], [-4.228, -1.567, -2.24], [-1.513, 5.755, -2.24], [-4.228, 4.445, -2.24], [-6.72, 2.75, -2.24], [-4.005, 1.439, -2.24], [-4.984, 0.0, -1.417], [-7.476, -4.316, -1.417], [-2.492, 4.316, -1.417], [-2.492, 1.439, -0.823], [-4.984, 5.755, -0.823], [-7.476, 1.439, -0.823], [-0.757, 1.311, 0.0], [-5.741, -1.311, 0.0], [-0.979, 4.316, 0.0], [-3.249, 5.627, 0.0], [-0.757, 7.322, 0.0], [-3.471, 0.0, 0.0], [-5.741, 1.311, 0.0], [-3.249, 3.006, 0.0], [-5.963, 4.316, 0.0], [0.0, 2.878, 0.823], [-2.492, -1.439, 0.823], [-4.984, 2.878, 0.823], [-4.984, 0.0, 1.417], [-7.476, -4.316, 1.417], [-2.492, 4.316, 1.417], [-4.228, 1.567, 2.24], [-6.72, -0.128, 2.24], [-4.005, -1.439, 2.24], [-6.72, -2.75, 2.24], [-1.736, -0.128, 2.24], [-6.498, 2.878, 2.24], [-1.736, 5.884, 2.24], [-4.228, 4.188, 2.24], [-1.513, 2.878, 2.24], [-2.492, 1.439, 3.064], [-4.984, -2.878, 3.064], [0.0, 5.755, 3.064], [0.0, 2.878, 3.657], [-2.492, -1.439, 3.657], [-4.984, 2.878, 3.657], [-5.742, -1.561, 4.482], [-3.251, 0.136, 4.47], [-5.959, 1.426, 4.475], [-0.745, 7.07, 4.479], [-5.756, 4.448, 4.48], [-0.977, 1.436, 4.482], [-3.241, 2.751, 4.466], [-0.759, 4.451, 4.467], [-3.474, 5.751, 4.465], [-4.975, -0.002, 5.314], [-7.484, -4.315, 5.323], [-2.493, 4.319, 5.284], [-2.501, 1.445, 5.894], [-4.994, -2.875, 5.89], [0.016, 5.755, 5.872], [-4.03, 4.3, 6.689], [-1.698, 3.0, 6.708], [-1.705, 5.657, 6.723], [-6.533, -0.011, 6.765], [-4.244, 1.345, 6.728], [-4.215, -1.315, 6.717], [-6.739, -2.965, 6.737], [-1.531, -0.003, 6.739], [-6.683, 2.98, 6.765], [-4.972, 2.9, 7.74], [-2.49, 7.205, 7.707], [-0.012, 2.865, 7.755], [-2.502, 4.311, 8.039], [-4.978, -0.003, 8.084], [0.006, 0.028, 8.112], [-3.214, 5.826, 8.896], [-3.43, 2.952, 8.946], [-0.853, 4.202, 8.987], [-5.694, 1.508, 9.014], [-5.92, -1.382, 8.991], [-3.315, -0.136, 8.964], [-0.769, 1.498, 9.01], [-5.805, 4.228, 9.011], [-0.93, 7.269, 9.008], [-7.472, 1.442, 9.098], [-4.953, -2.858, 9.379], [-2.536, 1.442, 9.365], [-3.761, -2.654, 11.957], [-7.188, -0.387, 12.028], [-3.367, 1.643, 12.048], [-7.216, 3.84, 12.023], [-4.766, 3.817, 13.204], [-4.744, -0.458, 13.211], [-1.004, 6.031, 13.16], [-0.909, 1.716, 13.202], [-2.2, 3.876, 14.577], [-2.187, -0.443, 14.559], [-5.938, -2.614, 14.594], [-5.988, 1.694, 14.6], [-4.704, -0.434, 16.036], [-0.988, 1.723, 16.034], [-4.697, 3.876, 16.027], [-0.975, 6.022, 16.002], [-3.494, 1.756, 17.409], [-7.205, -0.435, 17.407], [-3.447, 6.073, 17.389], [-7.209, 3.913, 17.397], [-4.722, -0.37, 18.818], [-0.976, 1.784, 18.815], [-4.723, 3.944, 18.813], [-0.981, 6.106, 18.789], [-2.221, -0.356, 20.221], [-5.934, -2.553, 20.217], [-2.2, 3.944, 20.207], [-5.958, 1.779, 20.21], [-4.682, -0.381, 21.602], [-0.959, 1.772, 21.599], [-4.684, 3.933, 21.612], [-0.957, 6.094, 21.563]]}, "structure_relaxed_in_r2scan": {"lattice_angstrom": [[0.0, 8.633, 0.0], [-7.476, -4.317, 0.0], [0.899, 0.271, 37.574]], "species": ["Te", "Te", "Te", "Te", "Pd", "Pd", "Pd", "Pd", "Te", "Te", "Te", "Te", "Ga", "Ga", "Ga", "O", "O", "O", "O", "O", "O", "O", "O", "O", "Ga", "Ga", "Ga", "Ga", "Ga", "Ga", "O", "O", "O", "O", "O", "O", "O", "O", "O", "Ga", "Ga", "Ga", "Ga", "Ga", "Ga", "O", "O", "O", "O", "O", "O", "O", "O", "O", "Ga", "Ga", "Ga", "Ga", "Ga", "Ga", "O", "O", "O", "O", "O", "O", "O", "O", "O", "Ga", "Ga", "Ga", "Ga", "Ga", "Ga", "O", "O", "O", "O", "O", "O", "O", "O", "O", "Ga", "Ga", "Ga", "Ga", "Ga", "Ga", "O", "O", "O", "O", "O", "O", "O", "O", "O", "Ga", "Ga", "Ga", "Ga", "Ga", "Ga", "O", "O", "O", "O", "O", "O", "O", "O", "O", "Ga", "Ga", "Ga", "Ga", "Ga", "Ga", "O", "O", "O", "O", "O", "O", "O", "O", "O", "Ga", "Ga", "Ga", "Ga", "Ga", "Ga", "O", "O", "O", "O", "O", "O", "O", "O", "O", "Ga", "Ga", "Ga", "Te", "Te", "Te", "Te", "Pd", "Pd", "Pd", "Pd", "Te", "Te", "Te", "Te", "Pd", "Pd", "Pd", "Pd", "Te", "Te", "Te", "Te", "Pd", "Pd", "Pd", "Pd", "Te", "Te", "Te", "Te", "Pd", "Pd", "Pd", "Pd"], "cartesian_positions_angstrom": [[-4.348, 1.644, -14.518], [-0.587, 8.031, -14.572], [-0.559, 3.734, -14.602], [-4.318, 5.886, -14.589], [-5.604, -0.46, -13.156], [-1.79, 5.874, -13.227], [-5.587, 3.811, -13.097], [-1.887, 1.65, -13.164], [-6.839, 1.659, -11.966], [-3.085, 3.8, -11.997], [-3.031, -0.656, -12.034], [0.544, 1.813, -11.976], [-4.987, 2.901, -8.964], [-7.461, -1.475, -9.325], [-2.514, -1.412, -9.334], [-5.914, 1.38, -8.988], [-0.815, 4.408, -9.017], [-0.749, 7.132, -8.992], [-5.838, 4.458, -8.991], [-3.415, 5.706, -8.983], [-5.706, -1.49, -8.954], [-3.212, 2.826, -8.979], [-0.952, 1.38, -8.948], [-3.326, 0.133, -8.903], [-4.993, -0.004, -8.051], [-2.469, 4.332, -8.092], [-0.023, 8.631, -8.076], [-7.49, 1.428, -7.753], [-4.987, 5.771, -7.732], [-2.483, 1.443, -7.705], [-6.527, 0.019, -6.729], [-1.713, 5.636, -6.743], [-6.696, 2.969, -6.774], [-4.231, -1.335, -6.707], [-4.051, 4.316, -6.765], [-6.701, -2.995, -6.721], [-1.734, 2.991, -6.724], [-4.215, 1.355, -6.733], [-1.53, 0.008, -6.708], [0.004, 2.879, -5.89], [-2.492, -1.445, -5.889], [-4.992, 2.886, -5.852], [-4.987, -0.004, -5.298], [-7.487, -4.304, -5.311], [-2.483, 4.311, -5.315], [-3.256, -0.128, -4.474], [-0.755, 1.569, -4.471], [-3.471, 2.89, -4.474], [-5.754, 4.185, -4.479], [-3.244, 5.873, -4.484], [-5.964, -1.433, -4.47], [-0.758, 4.188, -4.477], [-5.736, 1.565, -4.473], [-0.974, 7.196, -4.483], [-2.492, 1.439, -3.657], [-4.984, -2.878, -3.657], [0.0, 5.755, -3.657], [0.0, 2.878, -3.064], [-2.492, -1.439, -3.064], [-4.984, 2.878, -3.064], [-6.72, 0.128, -2.24], [-1.736, 2.75, -2.24], [-6.498, -2.878, -2.24], [-1.736, 0.128, -2.24], [-4.228, -1.567, -2.24], [-1.513, 5.755, -2.24], [-4.228, 4.445, -2.24], [-6.72, 2.75, -2.24], [-4.005, 1.439, -2.24], [-4.984, 0.0, -1.417], [-7.476, -4.316, -1.417], [-2.492, 4.316, -1.417], [-2.492, 1.439, -0.823], [-4.984, 5.755, -0.823], [-7.476, 1.439, -0.823], [-0.757, 1.311, 0.0], [-5.741, -1.311, 0.0], [-0.979, 4.316, 0.0], [-3.249, 5.627, 0.0], [-0.757, 7.322, 0.0], [-3.471, 0.0, 0.0], [-5.741, 1.311, 0.0], [-3.249, 3.006, 0.0], [-5.963, 4.316, 0.0], [0.0, 2.878, 0.823], [-2.492, -1.439, 0.823], [-4.984, 2.878, 0.823], [-4.984, 0.0, 1.417], [-7.476, -4.316, 1.417], [-2.492, 4.316, 1.417], [-4.228, 1.567, 2.24], [-6.72, -0.128, 2.24], [-4.005, -1.439, 2.24], [-6.72, -2.75, 2.24], [-1.736, -0.128, 2.24], [-6.498, 2.878, 2.24], [-1.736, 5.884, 2.24], [-4.228, 4.188, 2.24], [-1.513, 2.878, 2.24], [-2.492, 1.439, 3.064], [-4.984, -2.878, 3.064], [0.0, 5.755, 3.064], [0.0, 2.878, 3.657], [-2.492, -1.439, 3.657], [-4.984, 2.878, 3.657], [-5.741, -1.56, 4.484], [-3.249, 0.132, 4.473], [-5.96, 1.43, 4.481], [-0.746, 7.074, 4.475], [-5.752, 4.446, 4.483], [-0.978, 1.439, 4.476], [-3.245, 2.753, 4.471], [-0.76, 4.45, 4.472], [-3.469, 5.752, 4.474], [-4.972, -0.0, 5.314], [-7.485, -4.308, 5.314], [-2.493, 4.316, 5.294], [-2.495, 1.447, 5.889], [-4.989, -2.876, 5.887], [0.01, 5.758, 5.856], [-4.028, 4.306, 6.706], [-1.705, 2.999, 6.716], [-1.705, 5.666, 6.733], [-6.539, 0.005, 6.766], [-4.23, 1.339, 6.724], [-4.215, -1.316, 6.717], [-6.724, -2.974, 6.737], [-1.53, -0.0, 6.723], [-6.697, 2.975, 6.763], [-4.972, 2.889, 7.734], [-2.492, 7.215, 7.708], [-0.007, 2.869, 7.747], [-2.493, 4.31, 8.043], [-4.977, -0.001, 8.08], [0.0, 0.032, 8.088], [-3.208, 5.822, 8.903], [-3.424, 2.95, 8.946], [-0.841, 4.203, 8.983], [-5.694, 1.504, 9.0], [-5.914, -1.383, 8.985], [-3.316, -0.124, 8.958], [-0.756, 1.507, 9.001], [-5.811, 4.222, 8.985], [-0.933, 7.276, 8.986], [-7.47, 1.452, 8.993], [-4.958, -2.866, 9.309], [-2.523, 1.443, 9.333], [-3.772, -2.727, 11.964], [-7.221, -0.512, 12.01], [-3.412, 1.576, 12.046], [-7.261, 3.762, 12.023], [-4.804, 3.731, 13.203], [-4.782, -0.541, 13.204], [-1.044, 5.927, 13.132], [-0.948, 1.636, 13.21], [-2.239, 3.784, 14.585], [-2.248, -0.521, 14.578], [-5.956, -2.684, 14.596], [-6.039, 1.626, 14.585], [-4.713, -0.498, 16.028], [-1.019, 1.658, 16.025], [-4.74, 3.779, 16.02], [-1.019, 5.97, 15.975], [-3.519, 1.69, 17.422], [-7.216, -0.494, 17.394], [-3.437, 6.02, 17.376], [-7.213, 3.867, 17.373], [-4.75, -0.426, 18.814], [-0.981, 1.75, 18.804], [-4.692, 3.908, 18.812], [-0.934, 6.051, 18.763], [-2.196, -0.337, 20.22], [-5.911, -2.561, 20.19], [-2.179, 3.953, 20.226], [-5.942, 1.783, 20.202], [-4.624, -0.315, 21.6], [-0.939, 1.797, 21.596], [-4.649, 3.993, 21.616], [-0.937, 6.14, 21.535]]}}], "notes_on_the_results": {"notes": ["the search could add or remove atoms at the chemical potentials given, as if from a reservoir, and the interface energy includes what that gained; had the two crystals been their only source, with pure elements left over, the same cells would give 1.59 J/m², or less if those elements reacted in turn"]}, "run_times": ["structure search with the learned potential PET-MAD (179 atoms): 1,110 s on 16 vCPUs (AMD EPYC).", "r²SCAN relaxation in our DFT code (179 atoms): 402 s on 16 vCPUs (Intel Xeon).", "r²SCAN single point in our DFT code (179 atoms): 1,265 s on 16 vCPUs (Intel Xeon)."]}